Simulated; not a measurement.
{"formula": "SmOF", "space_group": "Pnma", "property": "electric field gradients and quadrupole couplings", "method": {"name": "r²SCAN", "program": "our DFT code", "known_error": "In our tests on 74 crystals, 83 quadrupole couplings of various elements lay typically 10% from the measured ones, and within 25% four times in five, though small ones can be far off."}, "notes": ["The gradients are for atoms at rest. Vzz is the tensor's principal value of largest size. A coupling is the size of eQVzz/h, for the isotope's tabulated quadrupole moment Q (Stone, IAEA, INDC(NDS)-0833, 2021).", "Any hyperfine field from the 4f moments of Sm is left out.", "The remaining notes are on the crystal's structure and ground state.", "Sm is calculated as trivalent, with its 4f electrons held in the core, so their moment and levels are left out. Its PAW file is pslibrary's, regenerated with an added f projector that was set by agreement with VASP.", "Sm's empty 4f level may really lie below the conduction band, and narrow the gap.", "The gap in r²SCAN is usually too narrow, unless a real 4f level lies inside it."], "caution": "Some of these results are doubtful; see the notes after them.", "values": {"sites": {"Sm": {"Vzz_1e21_V_per_m2": null}, "O": {"Vzz_1e21_V_per_m2": -0.74, "asymmetry": 0.89, "Vzz_axis": "along b", "isotope": "17O", "quadrupole_coupling_size_MHz": 0.456, "highest_NQR_line_MHz": 0.123}, "F": {"Vzz_1e21_V_per_m2": -1.36, "asymmetry": 0.42}}}, "structure": {"cell": {"a": 6.166, "b": 3.758, "c": 6.846}, "sites": [["Sm", "4c", 0.2232, 0.25, 0.0999], ["O", "4c", 0.35, 0.25, 0.419], ["F", "4c", 0.4783, 0.25, 0.8376]], "relaxed_in": "r²SCAN", "starting_structure": "a calculated one from the Open Quantum Materials Database"}, "ground_state": {"method": "r²SCAN", "program": "our DFT code", "energy_above_hull_meV_per_atom": 35, "magnetic_order_without_4f_moments": "none"}, "notes_on_the_results": {"notes": ["In 10²¹ V/m², Vzz comes out as −13.4 (asymmetry 0.52) at Sm. That isn't given as a value, since the 4f electrons are frozen as a round shell, which leaves out their own gradient.", "By Löwdin's projections, O's p orbital along the axis of Vzz holds 1.67 electrons, and the two across it 1.66 each on average. These counts move charge from anions to cations, so they compare only between sites with like neighbours, and to about 0.03 electron. In our tests an imbalance of under 0.2 electron followed the gradient poorly.", "Where the asymmetry is near 1, Vzz's sign and axis say little.", "The remaining notes are on the crystal's structure and ground state.", "The crystal lies 35 meV per atom above another structure of this formula, one from the Materials Project in space group R-3m."]}, "run_times": {"this_property": ["Our DFT code, r²SCAN single point with electric field gradients (12 atoms, 224 k-points): 13 s on 4 vCPUs (AMD EPYC).", "Our DFT code, r²SCAN single point (12 atoms, 224 k-points): 16 s on 4 vCPUs (AMD EPYC).", "Together these used 1.9 vCPU-minutes."]}}